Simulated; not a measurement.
{"formula": "SrAgP", "space_group": "I4_1md", "property": "spin–orbit splittings at the band edges", "method": {"name": "r²SCAN with spin–orbit coupling", "program": "dft", "known_error": "In our tests on 11 semiconductors with no atom heavier than tellurium, r²SCAN's split-off energies were typically 5% under the measured ones (in Carrier and Wei, arXiv:cond-mat/0403409), while its gaps are usually too narrow, and its spin splittings have had only one test against measurement (Sakano et al., arXiv:1205.3005)."}, "notes": ["The bands, and so the gap, were made self-consistent with spin–orbit coupling, with no atom moved.", "Coordinates of k are in the reciprocal axes of the conventional cell."], "caution": "Some of these results are doubtful; see the notes after them.", "structure": {"cell": {"a": 4.324, "c": 15.198}, "sites": [["Sr", "4a", 0, 0, 0], ["Ag", "4a", 0, 0, 0.4161], ["P", "4a", 0, 0, 0.5823]], "relaxed_in": "r²SCAN", "starting_structure": "a calculated one from the Alexandria database"}, "values": {"r²SCAN_gap_without_the_coupling_eV": 0.27, "r²SCAN_gap_with_the_coupling_eV": 0.23, "valence_top_at": "near k = (0.39, 0, 0.99)", "conduction_bottom_at": "near k = (0.5, 0.49, 0.02)", "valence_spin_splitting_meV": 24, "conduction_spin_splitting_meV": 5, "conduction_spin_splitting_coefficient_α_eV_Å": 0.29}, "ground_state": {"method": "r²SCAN", "program": "dft", "energy_above_hull_meV_per_atom": 61, "magnetic_order": "none"}, "notes_on_the_results": {"notes": ["r²SCAN's gap with the coupling, 0.23 eV, is well under HSE06's with spin–orbit coupling, 0.55, which can make the spin splittings many times too large.", "Without the coupling, neither edge is a threefold level that lies clear of the other bands, so no split-off energy is given.", "Spins at the valence edge: the band's two branches lie 24 meV apart. The edge is a valley away from the k-points at which time reversal makes them meet, so it has no linear coefficient.", "Spins at the conduction edge: the band's two branches lie 5.1 meV apart. The edge lies 0.012 Å⁻¹ from the zone-boundary point k = (0.5, 0.5, 0), where time reversal makes them meet, and 1.7 meV lower than the band there. Near that point they part by 2αk, with a linear coefficient α of 0.29 eV Å along [1 1 0] and next to nothing across it. The edge's offset is partly in a direction with less splitting, and parts the levels only as 0.009 Å⁻¹ would at the largest α. The spins keep mostly to one axis, along [1 −1 0]. Their component along it makes up 100% of their squared length, with each direction of k weighted by its splitting squared. The points that are equivalent to it, or nearly, have other axes, and over them all the share is 50%. Rashba's pattern makes up 50% of the spins' squared length, with the same weights.", "The remaining notes are on the crystal's structure and ground state.", "The crystal lies 61 meV per atom above another structure of this formula, a measured one (COD 7209350) in space group P6_3/mmc.", "In r²SCAN, a gap as narrow as this crystal's is often half the real one, or less."]}, "run_times": {"this_property": ["r²SCAN+SOC single point with band energies (6 atoms, 100 k-points, with a search for the band edges over many further k-points): 9 s on 16 vCPUs (AMD EPYC)."]}}